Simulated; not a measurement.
{"material": "amorphous Ga₀.₈Ti₀.₂O₁.₆ on 4H-SiC", "family": "amorphous insulators on GaN and silicon carbide", "design": {"channel": "4H-SiC", "host": "Ga", "guest": "Ti", "share": 0.2, "nitrogen": 0}, "what": "one cell of amorphous Ga₀.₈Ti₀.₂O₁.₆", "formula": "Ga36Ti9O72", "method": "Quenched from the melt with the learned potential PET-MAD, which also gave the vibrations, and relaxed with its cell in r²SCAN (our DFT code). The gap with vibrations is from one snapshot, so its difference from the gap at rest is noisy. A gap is at Γ. It passes over one filled level for every 20 anions, and up to as many empty ones that are spread over fewer than ten atoms. The optical permittivity is from r²SCAN in VASP.", "check_against_measurements": {"summary": "Barriers for holes were compared with 18 photoemission values from three groups, mostly of simple oxides on GaN. A change of insulator within one group's values was 0.63 eV off, against 1.03 eV for predicting no change, but among the metal oxides alone it was hardly better than predicting no change. Barriers for electrons failed the same check (1.6 eV off, no better than no change), and oxynitrides, the interface's own dipole and the other properties are unchecked.", "properties": {"barrier for holes": {"bar": "missed, with an error in a change of 0.63 eV, where 0.5 was allowed and predicting no change gives 1.03", "least_change_taken_as_resolved": "0.65 eV"}}, "failed": {"barrier for electrons": "an error in a change of 1.63 eV, against a bar of 0.50 and 1.60 for predicting no change"}}, "known_limit": "Against 12 measured cases on GaN and SiC, ten of this method's conduction edges were within about 0.8 eV, as often high as low. MgO's was about 3 eV too low, and that of an oxide of Al and Ti 1.5 eV too high. So a change in the barrier for electrons between insulators was no better than predicting none.", "caveats": ["By our own rule, a cell is partly crystallised if its cations' strongest Bragg peak is over half a perfect crystal's. Glassy ones have 0.15 to 0.4 of it, and some lie between.", "The hybrid's gaps of these glasses can miss those of real films by about 2 eV either way. Silica's is 9.9 eV against a measured 8.9 (Afanas'ev and Stesmans, 2000), and MgO's barriers on GaN are 2.3 eV for holes and 0.1 for electrons, against a measured 1.2 and 2.8 (Supardan and colleagues, 2019)."], "quench_ps": 14.7, "partly_crystallised": false, "density_g_cm3": 4.55, "optical_permittivity_zz": 3.585, "gap_ev": {"r2scan": 3.15, "hse06": 4.322, "dielectric_dependent_pbe0": 5.358, "dielectric_dependent_pbe0_with_vibrations": 5.075}, "cations": {"Ga": {"anions_around": 4.5, "median_bond_angstrom": 1.887}, "Ti": {"anions_around": 5.667, "median_bond_angstrom": 1.966}}, "largest_force_left_ev_angstrom": 0.058, "structure_from_learned_potential": {"lattice_angstrom": [[11.465, 0.0, 0.0], [0.0, 11.465, 0.0], [0.0, 0.0, 11.465]], "sites_fractional": [["O", 0.8244, 0.7685, 0.2081], ["O", 0.2175, 0.6872, 0.0308], ["O", 0.0938, 0.2674, 0.5899], ["O", 0.244, 0.2821, 0.3631], ["Ga", 0.1959, 0.8272, 0.2973], ["O", 0.708, 0.9651, 0.6616], ["O", 0.1831, 0.9267, 0.4142], ["Ga", 0.6933, 0.8085, 0.6151], ["Ga", 0.8154, 0.7149, 0.8327], ["Ga", 0.3671, 0.2113, 0.4484], ["O", 0.4869, 0.3399, 0.8742], ["Ga", 0.6124, 0.1993, 0.3274], ["Ga", 0.1004, 0.8649, 0.8128], ["O", 0.5215, 0.0904, 0.0721], ["Ga", 0.1505, 0.2019, 0.0089], ["O", 0.3261, 0.7121, 0.8285], ["Ga", 0.9364, 0.5098, 0.2906], ["Ga", 0.1001, 0.4633, 0.086], ["Ga", 0.1956, 0.5973, 0.8766], ["Ga", 0.3411, 0.5976, 0.4341], ["O", 0.4262, 0.5882, 0.0951], ["O", 0.8031, 0.5515, 0.8155], ["O", 0.4503, 0.1746, 0.3058], ["O", 0.1955, 0.5127, 0.2051], ["Ga", 0.3262, 0.4492, 0.6447], ["Ga", 0.4018, 0.7331, 0.6893], ["O", 0.6031, 0.446, 0.1734], ["O", 0.2966, 0.1222, 0.0419], ["O", 0.6256, 0.749, 0.0701], ["O", 0.6486, 0.2764, 0.0066], ["O", 0.8677, 0.6155, 0.3867], ["Ga", 0.6879, 0.1236, 0.0437], ["O", 0.4479, 0.8829, 0.975], ["Ti", 0.9546, 0.7388, 0.1354], ["Ti", 0.8864, 0.6636, 0.5438], ["O", 0.3885, 0.3353, 0.1203], ["Ga", 0.5519, 0.4878, 0.3274], ["Ga", 0.7423, 0.7142, 0.3308], ["O", 0.6883, 0.8077, 0.8518], ["O", 0.8014, 0.4222, 0.0115], ["O", 0.5655, 0.7245, 0.6592], ["O", 0.6256, 0.4185, 0.6707], ["O", 0.2901, 0.6944, 0.573], ["O", 0.8435, 0.1476, 0.9557], ["O", 0.0671, 0.7455, 0.2442], ["Ga", 0.4116, 0.1776, 0.1473], ["Ti", 0.4289, 0.4447, 0.9951], ["O", 0.7553, 0.7885, 0.4708], ["O", 0.062, 0.5023, 0.9372], ["O", 0.7465, 0.9701, 0.0412], ["O", 0.0856, 0.2377, 0.8662], ["O", 0.7069, 0.1941, 0.2004], ["Ti", 0.6604, 0.3862, 0.8962], ["Ga", 0.2929, 0.6352, 0.1684], ["Ti", 0.626, 0.8695, 0.9793], ["O", 0.632, 0.1511, 0.4776], ["Ti", 0.6094, 0.2907, 0.5523], ["O", 0.9298, 0.1717, 0.42], ["O", 0.2038, 0.9137, 0.9256], ["O", 0.9556, 0.5423, 0.6118], ["O", 0.3135, 0.1051, 0.5467], ["Ga", 0.312, 0.0108, 0.6681], ["Ga", 0.7317, 0.3535, 0.1447], ["O", 0.1778, 0.9227, 0.6792], ["Ga", 0.0979, 0.889, 0.5354], ["O", 0.3656, 0.0945, 0.8057], ["O", 0.6157, 0.3538, 0.3931], ["O", 0.0543, 0.0821, 0.0527], ["O", 0.9923, 0.8801, 0.0648], ["O", 0.792, 0.3442, 0.5467], ["O", 0.7625, 0.3196, 0.7942], ["O", 0.4434, 0.9132, 0.68], ["O", 0.444, 0.3242, 0.5426], ["O", 0.8297, 0.3879, 0.2712], ["Ga", 0.2846, 0.3815, 0.2388], ["Ga", 0.3152, 0.7978, 0.9647], ["Ga", 0.4181, 0.0405, 0.9516], ["Ga", 0.1363, 0.639, 0.6361], ["O", 0.952, 0.9322, 0.8384], ["O", 0.5063, 0.5725, 0.4742], ["Ga", 0.1186, 0.3424, 0.7432], ["Ga", 0.1414, 0.9512, 0.0746], ["O", 0.846, 0.7791, 0.6826], ["Ga", 0.1407, 0.3569, 0.4639], ["O", 0.5508, 0.1799, 0.6859], ["Ga", 0.5893, 0.6011, 0.1113], ["O", 0.1457, 0.3154, 0.1207], ["O", 0.581, 0.5197, 0.9564], ["O", 0.306, 0.7047, 0.3144], ["Ga", 0.9115, 0.0041, 0.9908], ["Ti", 0.8214, 0.4432, 0.6775], ["O", 0.2551, 0.8934, 0.163], ["Ga", 0.9784, 0.1481, 0.5658], ["O", 0.1815, 0.5076, 0.7259], ["O", 0.8964, 0.1341, 0.7055], ["Ti", 0.5666, 0.0231, 0.7198], ["O", 0.0112, 0.4127, 0.394], ["O", 0.9721, 0.9807, 0.5705], ["O", 0.0451, 0.735, 0.5414], ["O", 0.9569, 0.3734, 0.7527], ["Ga", 0.9017, 0.5296, 0.9516], ["O", 0.2367, 0.4836, 0.5089], ["O", 0.0959, 0.7066, 0.7863], ["O", 0.2865, 0.3148, 0.7211], ["Ga", 0.8729, 0.9697, 0.6996], ["O", 0.8947, 0.6904, 0.9709], ["Ga", 0.4215, 0.2437, 0.7648], ["Ga", 0.8723, 0.314, 0.4085], ["O", 0.6167, 0.6344, 0.2791], ["O", 0.4348, 0.5523, 0.6952], ["O", 0.2925, 0.4757, 0.9379], ["Ti", 0.5783, 0.5624, 0.6142], ["O", 0.3893, 0.482, 0.3179], ["O", 0.5859, 0.025, 0.8709], ["O", 0.9694, 0.5526, 0.1422], ["O", 0.744, 0.5866, 0.5948], ["Ga", 0.9044, 0.2354, 0.8327]]}, "structure_after_r2scan": {"lattice_angstrom": [[11.237, -0.214, 0.005], [-0.214, 11.756, -0.065], [0.005, -0.065, 11.311]], "sites_fractional": [["O", 0.8226, 0.7699, 0.206], ["O", 0.2184, 0.6854, 0.038], ["O", 0.094, 0.2652, 0.5878], ["O", 0.2451, 0.2814, 0.3634], ["Ga", 0.2075, 0.8238, 0.2957], ["O", 0.7106, 0.9632, 0.6606], ["O", 0.1951, 0.9239, 0.4135], ["Ga", 0.6942, 0.8111, 0.6162], ["Ga", 0.8166, 0.7161, 0.8331], ["Ga", 0.3661, 0.2102, 0.4495], ["O", 0.4779, 0.3372, 0.8591], ["Ga", 0.6135, 0.2028, 0.3216], ["Ga", 0.0971, 0.8647, 0.8152], ["O", 0.5142, 0.095, 0.0711], ["Ga", 0.1416, 0.2029, 0.0117], ["O", 0.3252, 0.7179, 0.8364], ["Ga", 0.9376, 0.5106, 0.2928], ["Ga", 0.0933, 0.4613, 0.0856], ["Ga", 0.194, 0.6029, 0.8821], ["Ga", 0.3422, 0.5953, 0.4371], ["O", 0.4257, 0.5756, 0.0919], ["O", 0.8063, 0.5546, 0.8138], ["O", 0.4479, 0.1733, 0.3058], ["O", 0.1907, 0.5087, 0.2078], ["Ga", 0.3167, 0.4661, 0.6629], ["Ga", 0.4037, 0.7358, 0.6951], ["O", 0.6079, 0.4446, 0.1746], ["O", 0.2867, 0.1217, 0.0403], ["O", 0.6157, 0.7439, 0.0691], ["O", 0.6419, 0.2726, 0.9935], ["O", 0.8658, 0.6155, 0.3842], ["Ga", 0.6827, 0.1226, 0.0297], ["O", 0.4488, 0.8912, 0.972], ["Ti", 0.9573, 0.7411, 0.1368], ["Ti", 0.8843, 0.6683, 0.5418], ["O", 0.3835, 0.3329, 0.1164], ["Ga", 0.5523, 0.4835, 0.3292], ["Ga", 0.742, 0.7118, 0.3293], ["O", 0.6904, 0.8079, 0.8544], ["O", 0.8038, 0.4166, 0.005], ["O", 0.5665, 0.7225, 0.6561], ["O", 0.6303, 0.4198, 0.6804], ["O", 0.2908, 0.6875, 0.5781], ["O", 0.8399, 0.1418, 0.9524], ["O", 0.0698, 0.7461, 0.2491], ["Ga", 0.4065, 0.1812, 0.1457], ["Ti", 0.4238, 0.4388, 0.986], ["O", 0.7584, 0.7851, 0.4712], ["O", 0.0583, 0.5056, 0.9376], ["O", 0.743, 0.9697, 0.0498], ["O", 0.0762, 0.2402, 0.8689], ["O", 0.7056, 0.198, 0.1907], ["Ti", 0.6498, 0.3797, 0.8821], ["Ga", 0.2971, 0.6257, 0.1711], ["Ti", 0.6244, 0.8659, 0.9837], ["O", 0.6494, 0.1547, 0.4698], ["Ti", 0.6282, 0.2841, 0.554], ["O", 0.9297, 0.1738, 0.4121], ["O", 0.2049, 0.9165, 0.9273], ["O", 0.9629, 0.5538, 0.6126], ["O", 0.3156, 0.1078, 0.5548], ["Ga", 0.3158, 0.0034, 0.6661], ["Ga", 0.7314, 0.3518, 0.1364], ["O", 0.1761, 0.9197, 0.6794], ["Ga", 0.0976, 0.8919, 0.5315], ["O", 0.3786, 0.0969, 0.7958], ["O", 0.6067, 0.3506, 0.3962], ["O", 0.0487, 0.0815, 0.0597], ["O", 0.9939, 0.8803, 0.0665], ["O", 0.7954, 0.3479, 0.5432], ["O", 0.7659, 0.3175, 0.7893], ["O", 0.447, 0.9111, 0.6815], ["O", 0.451, 0.3035, 0.5624], ["O", 0.8308, 0.3866, 0.2688], ["Ga", 0.2797, 0.3804, 0.2361], ["Ga", 0.3113, 0.8044, 0.9765], ["Ga", 0.4137, 0.0443, 0.9476], ["Ga", 0.1219, 0.6414, 0.6415], ["O", 0.9503, 0.9349, 0.8401], ["O", 0.5055, 0.561, 0.4818], ["Ga", 0.1172, 0.3406, 0.7444], ["Ga", 0.144, 0.9597, 0.0779], ["O", 0.8466, 0.7781, 0.6822], ["Ga", 0.1439, 0.3573, 0.4657], ["O", 0.5735, 0.1766, 0.6872], ["Ga", 0.5898, 0.5946, 0.1099], ["O", 0.1364, 0.317, 0.1215], ["O", 0.5828, 0.5108, 0.9539], ["O", 0.312, 0.702, 0.3152], ["Ga", 0.9064, 0.002, 0.9969], ["Ti", 0.8265, 0.4475, 0.6811], ["O", 0.2609, 0.8933, 0.1576], ["Ga", 0.9779, 0.1469, 0.5588], ["O", 0.1755, 0.5171, 0.7313], ["O", 0.8957, 0.1354, 0.7018], ["Ti", 0.5722, 0.0262, 0.7244], ["O", 0.0154, 0.4165, 0.3953], ["O", 0.9734, 0.9842, 0.5655], ["O", 0.0443, 0.7414, 0.5397], ["O", 0.9594, 0.3763, 0.7462], ["Ga", 0.8976, 0.5345, 0.9567], ["O", 0.2455, 0.4778, 0.5131], ["O", 0.0892, 0.71, 0.7929], ["O", 0.2808, 0.325, 0.7243], ["Ga", 0.8759, 0.9759, 0.7004], ["O", 0.8931, 0.6915, 0.9739], ["Ga", 0.4218, 0.2461, 0.7285], ["Ga", 0.8774, 0.3131, 0.4033], ["O", 0.6119, 0.6309, 0.2803], ["O", 0.4391, 0.5558, 0.7125], ["O", 0.2854, 0.476, 0.936], ["Ti", 0.5793, 0.5591, 0.6228], ["O", 0.3871, 0.4837, 0.3144], ["O", 0.6005, 0.0298, 0.8764], ["O", 0.9662, 0.5559, 0.1425], ["O", 0.7459, 0.5835, 0.5937], ["Ga", 0.9003, 0.2358, 0.8319]]}, "run_times": ["r²SCAN and HSE06 on the channel's crystal in our DFT code (8 atoms): 8 s on 16 vCPUs (Intel Xeon).", "melt, quench and vibrations of the glass with PET-MAD, 6 runs (117 atoms): 940 to 2,335 s each on 4 vCPUs (AMD EPYC, Intel Xeon).", "r²SCAN relaxation of the glass in our DFT code, 6 runs (117 atoms): 275 to 607 s each on 16 vCPUs (Intel Xeon).", "levels of the glass in our DFT code, once with HSE06 and twice with dielectric-dependent PBE0, 6 runs (117 atoms): 354 to 518 s each on 16 vCPUs (AMD EPYC, Intel Xeon).", "melt and quench of the insulator on the channel with PET-MAD, 10 runs (284 atoms): 1,188 to 1,996 s each on 16 vCPUs (AMD EPYC).", "r²SCAN relaxation of the stack in our DFT code, 10 runs (380 atoms): 210 to 514 s each on 16 vCPUs (Intel Xeon)."]}